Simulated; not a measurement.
{"formula": "LaScGeO5", "space_group": "C2/c", "property": "Seebeck coefficient against doping and temperature", "of": {"carriers": "holes"}, "method": {"name": "Boltzmann equation at a constant relaxation time, on r²SCAN's bands with spin–orbit coupling", "program": "The DFT code and BoltzTraP2 26.3.1", "known_error": "In our only tests with gaps over 1 eV in r²SCAN, on three oxides and TiCoSb, whose gaps reach 2.2 eV, it fell short of all 14 measured coefficients, typically by a third."}, "notes": ["BoltzTraP2 interpolated the bands from 167 k-points that symmetry leaves distinct, and misses further points near the edges by about 5 meV.", "Each mass is that of one parabolic band with as many holes and the same conductivity or Seebeck coefficient.", "The values without an axis are for grains of all orientations side by side. In so low a symmetry the axes are the conductivity's principal ones, which are found anew at each doping and temperature.", "While one sign of carrier conducts, the coefficient depends on how the relaxation time changes with energy, and not on its length. The second set of values has scattering in proportion to the density of states, which in doped crystals missed measurements by more, nearly always falling short, and sometimes had the wrong sign.", "Doping only moves the Fermi level in the static crystal's bands, which is crude at 10²¹ per cm³. Phonon drag and polarons are left out, and whether the crystal can be so doped or so heated isn't calculated.", "The remaining notes are on the crystal's structure and ground state.", "The gap in r²SCAN is typically 20 to 30% too narrow, by our tests."], "caution": "Some of these results are doubtful; see the notes after them.", "values": {"net_doping_per_cm3": [1e+18, 1e+19, 1e+20, 1e+21], "seebeck_coefficient_microvolt_per_K": {"300 K": [637, 440, 257, 139], "600 K": [797, 599, 403, 221], "900 K": [851, 653, 455, 261]}, "seebeck_coefficient_with_scattering_by_density_of_states_microvolt_per_K": {"300 K": [534, 337, 149, 0], "600 K": [674, 476, 280, 100], "900 K": [751, 553, 355, 166]}, "seebeck_coefficient_by_axis_microvolt_per_K": {"best conducting": {"300 K": [636, 439, 254, 129], "600 K": [785, 586, 390, 208], "900 K": [839, 641, 443, 248]}, "second": {"300 K": [618, 422, 239, 138], "600 K": [868, 670, 474, 284], "900 K": [895, 696, 498, 300]}, "third": {"300 K": [681, 485, 309, 221], "600 K": [798, 600, 404, 229], "900 K": [864, 666, 468, 276]}}, "conductivity_over_relaxation_time_1e18_per_ohm_m_s": {"300 K": [0.014, 0.14, 1.3, 8.4], "600 K": [0.0068, 0.068, 0.67, 5.8], "900 K": [0.0047, 0.047, 0.46, 4.3]}, "conductivity_over_relaxation_time_by_axis_1e18_per_ohm_m_s": {"best conducting": {"300 K": [0.035, 0.34, 3.2, 20], "600 K": [0.016, 0.16, 1.5, 13], "900 K": [0.01, 0.1, 1.0, 9.2]}, "second": {"300 K": [0.005, 0.049, 0.44, 2.5], "600 K": [0.0026, 0.026, 0.26, 2.6], "900 K": [0.0023, 0.023, 0.23, 2.3]}, "third": {"300 K": [0.003, 0.03, 0.28, 2.4], "600 K": [0.0022, 0.022, 0.21, 1.8], "900 K": [0.0016, 0.016, 0.15, 1.5]}}, "fermi_level_below_the_valence_band_top_eV": {"300 K": [-0.12, -0.06, 0.0, 0.08], "600 K": [-0.34, -0.22, -0.1, 0.02], "900 K": [-0.59, -0.41, -0.23, -0.05]}, "conductivity_mass_in_electron_masses": {"300 K": [2.0, 2.0, 2.2, 3.3], "600 K": [4.1, 4.1, 4.2, 4.8], "900 K": [6.0, 6.0, 6.1, 6.5]}, "seebeck_mass_in_electron_masses": {"300 K": [3.0, 3.1, 3.3, 5.5], "600 K": [5.2, 5.2, 5.3, 5.8], "900 K": [5.3, 5.3, 5.3, 5.3]}, "highest_power_factor_over_relaxation_time_1e10_W_per_m_K2_s": {"300 K": 16, "600 K": 29, "900 K": 29}, "doping_at_that_power_factor_per_cm3": {"300 K": 1e+21, "600 K": 1e+21, "900 K": 1e+21}, "seebeck_coefficient_at_that_power_factor_microvolt_per_K": {"300 K": 139, "600 K": 221, "900 K": 261}, "gap_of_these_bands_eV": 4.56}, "structure": {"cell": {"a": 6.872, "b": 9.302, "c": 7.276, "beta": 111.63}, "sites": [["La", "4e", 0, 0.3281, 0.25], ["Sc", "4a", 0, 0, 0], ["Ge", "4e", 0, 0.6785, 0.25], ["O", "4e", 0, 0.087, 0.25], ["O", "8f", 0.1109, 0.2124, 0.6165], ["O", "8f", 0.1757, 0.4372, 0.9249]], "relaxed_in": "r²SCAN", "starting_structure": "a calculated one from the Alexandria database"}, "ground_state": {"method": "r²SCAN", "program": "dft", "energy_above_hull_meV_per_atom": 9, "magnetic_order": "none"}, "notes_on_the_results": {"notes": ["The bands have a gap of 4.56 eV, against a gap of 4.56 eV without spin–orbit coupling. r²SCAN puts empty f bands too low and filled ones too high, so these results would be unreliable if the narrow f bands of La lay near a band edge, which this calculation doesn't tell.", "Within 0.3 eV of their top, the valence bands have maxima at Γ (one valley), at a point near k = (0.25, 0.31, 0) (4 valleys, 0.11 eV lower), at a point near k = (0, 0.11, 0) (2 valleys, 0.20 eV lower), at a point near k = (0.33, 0.08, −0.13) (2 valleys, 0.20 eV lower) and further off at other points. Here k is in the reciprocal axes of the conventional cell. Valleys with a barrier of under 15 meV between them count as one.", "The highest power factor is sought among the dopings of 10¹⁷ to 10²¹ per cm³ that give the coefficient the carriers' own sign, and leave the Fermi level within 0.5 eV of the gap. At 300, 600 and 900 K it is still rising at one of those limits."]}, "run_times": {"this_property": ["r²SCAN+SOC single point with band energies, 3 runs (16 atoms, 45 k-points): from 16 s (bands at 25 k-points) to 50 s (bands at 120 k-points) on 16 vCPUs (Intel Xeon), summing to 89 s.", "BoltzTraP2, band interpolation and Boltzmann transport (16 atoms, 22 bands, 167 irreducible k-points): 8 s on 4 vCPUs (AMD EPYC).", "BoltzTraP2, band interpolation and search for valleys (16 atoms, 22 bands, 167 irreducible k-points): 3 s on 4 vCPUs (AMD EPYC).", "Together these used 24 vCPU-minutes."]}}